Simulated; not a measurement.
{"formula": "Au4AtCl3", "space_group": "Cmm2", "property": "refractive index and optical absorption", "method": {"name": "r²SCAN+rVV10 by independent particles, moved to HSE06's gap, without excitons, local fields, phonons or spin–orbit coupling", "program": "dft", "known_error": "In our tests on 54 crystals with direct gaps over 1.2 eV, it missed the refractive index measured below the gap by 3% on average, while Abbe numbers were about a quarter too high, and absorption near the edge was often only half the measured."}, "notes": ["Local fields would lower the index and the absorption most for light polarised perpendicular to its layers. In our tests on four layered semiconductors, that index less the one within the layers was 0.2 to 0.6 too high, so a large birefringence may be half the real one, and a small one many times too small or of the wrong sign. If p, d or f levels of Au and At form a band edge, spin–orbit coupling mixes them, which can brighten a weak or forbidden transition, though not one that parity forbids, and can shrink the spread between polarisations.", "The onsets share the error of HSE06's gap. We have no test against measurement on compounds of Po or At, and in our tests on 56 of Tl, Pb or Bi, HSE06 without spin–orbit coupling missed the measured gap by 0.5 eV on average, and was usually too wide.", "The remaining notes are on the crystal's structure and ground state.", "Nearly all the compounds of At from which the hull is built are copies of like elements' compounds, so a missing competing phase is likelier than usual.", "Spin–orbit coupling, left out unless a result names it, is strong in At. In our r²SCAN tests it raised four astatides' formation energies by 0.2 eV per At atom, lowered KAtF₄'s by as much, and narrowed the astatides' gaps by up to 0.9 eV.", "In our tests on compounds of Rh, Ir, Pd, Pt or Au with oxygen or a halogen, the gap in r²SCAN+rVV10 was typically 30 to 50% narrower than HSE06's, which may itself be too wide.", "With spin–orbit coupling a gap in r²SCAN+rVV10 is usually too narrow, so it needn't be nearer the real one than the gap without."], "caution": "Some of these results are doubtful; see the notes after them.", "structure": {"cell": {"a": 5.925, "b": 6.04, "c": 11.853}, "sites": [["Au", "4d", 0.2505, 0, 0], ["Au", "4e", 0, 0.2514, 0.4595], ["At", "2a", 0, 0, 0.8114], ["Cl", "2a", 0, 0, 0.3107], ["Cl", "2b", 0, 0.5, 0.1578], ["Cl", "2b", 0, 0.5, 0.611]], "relaxed_in": "r²SCAN+rVV10", "starting_structure": "a guess, made by putting other elements into another crystal's structure, with its cell estimated from like compounds, by learned potentials and a fit to DFT's volumes"}, "values": {"refractive_index_at_long_wavelengths": 2.45, "electronic_permittivity": 5.99, "refractive_index_at_589_nm": 2.63, "refractive_index_at_589_nm_by_polarisation": {"along a": 2.7, "along b": 2.67, "along c": 2.52}, "birefringence_at_long_wavelengths": 0.098, "birefringence_at_589_nm": 0.178, "abbe_number": null, "onset_of_direct_absorption_at_1_per_μm_eV": 2.76, "onset_above_band_gap_eV": 0.67, "onset_of_direct_absorption_at_10_per_μm_eV": 3.29, "direct_absorption_at_589_nm_per_μm": 0.026, "efficiency_of_an_ideal_solar_cell_0.5_μm_thick_by_direct_absorption_percent": 8.9}, "ground_state": {"method": "r²SCAN+rVV10", "program": "dft", "energy_above_hull_meV_per_atom": 50, "magnetic_order": "none"}, "notes_on_the_results": {"notes": ["Every transition is moved up by 0.67 eV, which makes the least direct gap 2.09 eV, as in HSE06. That is also its band gap.", "The transition across r²SCAN+rVV10's least direct gap, at Γ, is forbidden or nearly so: its Kane energy 2|p|²/m is under 0.01 eV. The first transition at that point whose mean Kane energy is 1 eV or more lies 1.61 eV higher.", "Direct absorption that is under 1 per μm, but can still matter in a thick piece, begins at the least direct gap of 2.09 eV.", "Some polarisation reaches 1 per μm at 2.58 eV, and at 2.92 eV all of them do, a spread of 0.34 eV. By axis, it is first reached at 2.58 eV along a, 2.74 eV along b and 2.92 eV along c.", "Up to 9 eV, the mean ε₂, smoothed by 0.1 eV, has peaks of 7.3 at 4.4 eV, 8.5 at 5.5 eV and 4.4 at 8.4 eV.", "Light of 589 nm lies above the direct gap, so the index there is the real part of a complex one, which we haven't tested and which can change fast with the wavelength. The mean index rises by 0.1759 from 656 to 486 nm, for an Abbe number of 9.3, which doesn't count, since the crystal absorbs at or near those wavelengths.", "Sunlight (AM1.5G) offers 12.7 mA/cm² above the band gap of 2.09 eV, of which a film 500 nm thick on a mirror, with no reflection at its front, absorbs 5.5. With only the radiative loss of a perfect absorber with that gap, a film's efficiency would be 8.9%.", "Spin–orbit coupling, which is left out, narrows the least direct gap by 0.42 eV, and may move the onsets by as much. The absorption at 589 nm could then be much stronger. A solar cell's efficiency could be far from this one."]}, "run_times": {"this_property": ["HSE06 single point with band energies (8 atoms, 147 k-points, bands at 7 k-points): 57 s on 16 vCPUs (Intel Xeon).", "r²SCAN+rVV10 single point with independent-particle optics, 2 runs (8 atoms, 100 k-points): 58 s (1 k-point for the optics, 13 empty bands) and 7.3 min (39 empty bands, k·p interpolation between the k-points) on 4 vCPUs (Intel Xeon).", "Together these used 48 vCPU-minutes."]}}